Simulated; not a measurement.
{"film": "amorphous Ga–Zn oxide (Ga:Zn = 1:1)", "defect": "one H in an oxygen vacancy", "method": "Plane-wave PAW DFT in VASP 6.6.1, with the potentials In_d, Ga_d_GW, Zn, O and H, at 450 eV, in a periodic amorphous cell of about 72 metal atoms, made self-consistent at the one k-point (¼, ¼, ¼). Each run begins with a rough one in PBEsol, which in a charged cell gives a BRMIX warning, as it starts from neutral atoms. Every run is a single point at a structure that r²SCAN relaxed in our DFT code, in a cell that a learned potential had quenched. A defect's structure is a minimum from a search about one site. It needn't be the lowest there, nor its charge the stable one. The cell has one defect for about 100 O, and a uniform background cancels any charge. Its O are matched to the perfect film's by the least movement, which also names any vacant site, and a distance from the defect is from the nearest of that site and its H. r²SCAN and LAK are meta-GGAs, and HSE06 is a screened hybrid. A quadrupole coupling, as NMR sees it, is C_Q = eQV_zz/h, where V_zz is the largest principal value in size of the electric field gradient at the nucleus, with the atoms at rest and no spin. η is that tensor's asymmetry, from 0 to 1, and near 1 the sign of C_Q means little. Q is 2.85783 for ²H, −25.58 for ¹⁷O, 772 for ¹¹⁵In, 107 for ⁷¹Ga and 122 for ⁶⁷Zn, in mb (Pyykkö, Mol. Phys. 116, 1328, 2018), the last good to 8%. The cores are frozen, so their polarisation is left out. The atoms described are any H, any hydroxyl's O, the nearest metal to any H on metal and, where electrons are trapped, the nearby metal or pair of metals whose spheres gain most s electrons in r²SCAN. Beside an H, those must also match the metals that hold the electrons in our DFT code. If that leaves no O or no metal, the most changed one is added, which is that within 4 Å whose 1s level the defect moves most, up or down. In, Ga and Zn count as bonded to O within 2.65, 2.35 and 2.5 Å, and to H within 2.45, 2.2 and 2.25, and H to O within 1.3.", "film's_making": "The film is modelled by 8 cubic, periodic and stoichiometric cells of 162 atoms, with no surface and no hydrogen of their own. A learned potential cooled each from a melt, at 10 K/ps from 1,900 to 700 K, at no pressure. r²SCAN relaxed the cells to zero pressure, though a cube keeps a shear stress of about 1 GPa, and aged them: it put a vacancy (neutral, and +2) or a proton at each O, or a hydride beside each metal atom, relaxed, undid that and relaxed again, and kept any form that was over 0.04 eV lower with no O–O or metal–metal bond. A wider search can still find lower ones. A sputtered or ALD film isn't made so, and its structure may differ.", "known_errors": "Against PySCF's r²SCAN with all electrons in 11 small molecules, the gradients at In, Ga and Zn were on average 10 to 12% too small with the usual potentials, and 2 to 4% with semicore ones, which free the next s and p shells. With either they were about 4% too small at O, and 3% too large at H. In four cells of amorphous InGaZnO₄, semicore potentials raised In's by 10%, Ga's by 9% and Zn's by 4%. No value here is corrected for that. In five defects' cells with the usual potentials, a cutoff of 600 eV or four k-points moved an element's in r²SCAN by under 1% on average. No larger cell was tried, and no second code has repeated a film.", "lab_check": "Against seven measured couplings of Zn, Ga and O in crystalline oxides and hydroxides, r²SCAN's median miss was 20%, which misses our bar of 15%, LAK's 20% and HSE06's 18%. r²SCAN's were 20 to 26% too small at three Ga, 43% at the one Zn, and up to 17% too large at three O. With semicore potentials, which we tried afterwards, its median miss was 18%. We found none at In or H, or in a film.", "series": "Quadrupole couplings: single H atoms in oxygen vacancies in amorphous Ga–Zn oxide (Ga:Zn = 1:1)", "cell": {"name": "cell 6, site 107", "atoms_with_no_defect": "Ga36 Zn36 O90", "side_Å": 12.66, "film's_density_g/cm³": 5.17}, "charge": "−1", "hydrogen_is": "H on metal", "metals_about_the_vacant_site_in_the_perfect_film": "Ga2Zn", "atoms_within_4_Å_of_the_defect_or_described_below,_by_their_numbers_in_this_cell,_xyz_in_Å": "the vacant site: -0.01 1.28 -0.23; H 161: 0.00 0.00 0.00; Ga 17: -1.38 0.99 -0.55; Zn 53: 1.56 0.10 -0.50; Ga 4: -0.75 3.01 0.36; O 103: 1.18 3.23 0.39; O 81: -1.57 0.02 -2.11; O 130: 2.18 -1.18 0.92; O 119: 0.17 0.48 2.65; O 146: -0.77 -2.63 -0.48; O 160: 1.43 -0.75 -2.37; O 75: 2.78 1.36 -1.25; Zn 42: 1.03 -2.81 0.41; O 84: -2.94 0.74 0.40; Ga 23: 1.85 -0.12 2.51; Ga 1: -0.09 -0.15 -3.18; O 100: -1.46 3.20 2.07; Ga 11: -2.30 -2.37 0.59; O 80: -1.01 4.55 -0.63; Ga 26: 1.76 4.14 -1.12; Ga 30: 2.27 3.02 1.90; Zn 52: -1.21 -0.71 3.29; O 91: -2.47 -1.61 2.23; O 151: 2.93 1.32 2.10; Zn 55: -2.82 -1.47 -2.15; Zn 58: -0.70 2.10 3.47; O 98: -2.14 2.87 -3.04; O 153: 1.03 4.01 -2.83", "about_this_form": ["Its H is bonded as at charge +1, and metals nearby trap the two further electrons. Except in Ga-rich films with no In, such forms nearly always lie over their site's form at +1 in HSE06, even with the Fermi level at the conduction edge.", "The film doesn't go back once this defect is undone, so its changes include a lasting rearrangement."], "nuclei": [{"nucleus": "²H of atom 161", "is": "an H on metal", "neighbours_(and_how_many_O_each_metal_has)": "Zn at 1.64 Å (3 O), Ga at 1.79 Å (2 O); nearest O at 2.63 and 2.65 Å", "C_Q_MHz": {"r²SCAN": 0.068, "LAK": 0.07, "HSE06": 0.07}, "η": {"r²SCAN": 0.34, "LAK": 0.33, "HSE06": 0.34}}, {"nucleus": "¹⁷O of atom 80", "is": "the most changed O within 4 Å", "neighbours_(and_how_many_O_each_metal_has)": "Ga at 1.83 Å (4 O), Ga at 1.85 Å (3 O), Zn at 1.99 Å (4 O)", "from_the_defect_Å": 3.44, "in_the_perfect_film": "Ga at 1.86 Å (4 O), Ga at 1.87 Å (4 O), Zn at 2.01 Å (4 O)", "moved_from_there_Å": 0.21, "in_the_perfect_film_in_r²SCAN": {"C_Q_MHz": 4.8, "η": 0.23}, "C_Q_MHz": {"r²SCAN": 3.93, "LAK": 3.62, "HSE06": 4.06}, "η": {"r²SCAN": 0.17, "LAK": 0.19, "HSE06": 0.15}}, {"nucleus": "⁶⁷Zn of atom 53", "is": "the nearest metal to an H on metal", "neighbours": "O at 1.91, 2.01 and 2.06 Å; H at 1.64 Å; nearest metal Zn at 2.87 Å", "from_the_defect_Å": 1.64, "in_the_perfect_film": "O at 1.90, 1.95, 1.98 and 2.09 Å; nearest metal Zn at 2.80 Å", "moved_from_there_Å": 0.33, "in_the_perfect_film_in_r²SCAN": {"C_Q_MHz": 19.2, "η": 0.73}, "C_Q_MHz": {"r²SCAN": -24.6, "LAK": -24.9, "HSE06": -25.4}, "η": {"r²SCAN": 0.7, "LAK": 0.71, "HSE06": 0.68}}, {"nucleus": "⁷¹Ga of atom 17", "is": "a metal with a share of the trapped electrons", "neighbours": "O at 1.84 and 1.84 Å; H at 1.79 Å; nearest metal Ga at 2.31 Å", "from_the_defect_Å": 1.44, "in_the_perfect_film": "O at 1.80, 1.82, 1.84 and 1.89 Å; nearest metal Ga at 2.80 Å", "moved_from_there_Å": 0.94, "s_electrons_gained_in_r²SCAN": 0.12, "in_the_perfect_film_in_r²SCAN": {"C_Q_MHz": 9.1, "η": 0.32}, "C_Q_MHz": {"r²SCAN": 32.9, "LAK": 33.3, "HSE06": 34.5}, "η": {"r²SCAN": 0.96, "LAK": 1.0, "HSE06": 0.97}}, {"nucleus": "⁷¹Ga of atom 4", "is": "a metal with a share of the trapped electrons", "neighbours": "O at 1.85, 1.86 and 1.94 Å; nearest metal Ga at 2.31 Å", "from_the_defect_Å": 1.98, "in_the_perfect_film": "O at 1.82, 1.83, 1.87 and 1.90 Å; nearest metal Ga at 3.00 Å", "moved_from_there_Å": 0.28, "s_electrons_gained_in_r²SCAN": 0.12, "in_the_perfect_film_in_r²SCAN": {"C_Q_MHz": 24.7, "η": 0.55}, "C_Q_MHz": {"r²SCAN": 24.9, "LAK": 25.5, "HSE06": 25.9}, "η": {"r²SCAN": 0.91, "LAK": 0.95, "HSE06": 0.91}}], "other_atoms_within_4_Å": {"columns": "the atom (and its neighbours), its distance from the defect in Å, C_Q in MHz in the perfect film in r²SCAN, the same here in r²SCAN, LAK and HSE06, and η here in r²SCAN", "rows": ["O 103 (Ga3) 2.37 5.74 5.75 5.42 5.94 0.46", "O 81 (Ga2Zn) 2.63 4.23 5.65 5.29 5.82 0.15", "O 130 (GaZn3) 2.65 1.56 2.17 2.01 2.28 0.32", "O 119 (GaZn2) 2.69 4.65 4.71 4.44 4.83 0.83", "O 146 (Ga2Zn) 2.78 5.58 5.57 5.32 5.67 0.44", "O 160 (GaZn3) 2.87 -3.34 -3.67 -3.49 -3.83 0.30", "O 75 (GaZn2) 2.97 -2.62 -3.91 -3.66 -4.09 0.63", "Zn 42 (4 O) 3.02 13.8 -10.9 -11.0 -11.4 0.63", "O 84 (Ga2Zn) 3.04 4.53 5.42 5.12 5.58 0.47", "Ga 23 (4 O) 3.12 17.4 16.3 16.4 17.2 0.72", "Ga 1 (4 O) 3.18 18.5 15.2 15.4 15.9 0.23", "O 100 (GaZn2) 3.33 5.49 5.19 4.93 5.32 0.14", "Ga 11 (4 O) 3.36 -11.5 18.7 18.6 19.3 0.48", "Ga 26 (4 O) 3.48 -15.7 -14.7 -14.8 -15.3 0.47", "Ga 30 (4 O) 3.57 -11.4 -9.3 -9.3 -9.7 0.74", "Zn 52 (4 O) 3.58 31.7 26.7 27.2 27.2 0.42", "O 91 (GaZn2) 3.70 2.51 4.11 3.92 4.21 0.70", "O 151 (Ga2Zn) 3.75 5.25 5.41 5.04 5.60 0.53", "Zn 55 (4 O) 3.84 26.3 27.4 27.8 27.6 0.21", "Zn 58 (4 O) 3.85 -26.5 -28.7 -29.0 -30.1 0.61", "O 98 (GaZn2) 3.87 4.83 4.65 4.44 4.77 0.40", "O 153 (GaZn3) 3.91 -2.85 -2.99 -2.82 -3.14 0.39"]}, "run_times": ["r²SCAN ground state, with core levels and field gradients, in VASP, 2 runs (162 atoms): 529 to 593 s each on 16 vCPUs (AMD EPYC).", "LAK ground state, with core levels and field gradients, in VASP (162 atoms): 548 s on 16 vCPUs (Intel Xeon).", "HSE06 ground state, with core levels and field gradients, in VASP (162 atoms): 3,294 s on 16 vCPUs (AMD EPYC)."]}